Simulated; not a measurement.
{"formula": "SiO2", "space_group": "Cmcm", "property": "band gap under pressure", "method": {"name": "r²SCAN, from cells of slightly less and more volume with the shape and atoms relaxed, at 0 K", "program": "dft", "known_error": "In our tests of r²SCAN on nine mostly stiff crystals without moments, the gap's dE/d ln V was on average 1.0 eV from the measured one and its dE/dP 7 meV per GPa, though a soft crystal's error per GPa can be many times that."}, "notes": ["The remaining notes are on the crystal's structure and ground state.", "A crystal with this formula and space group has been made, but this one began from another, predicted structure, and needn't have the same arrangement of atoms.", "The gap in r²SCAN is typically 20 to 30% too narrow, by our tests."], "caution": "Some of these results are doubtful; see the notes after them.", "structure": {"cell": {"a": 7.504, "b": 16.2, "c": 5.232}, "sites": [["Si", "4c", 0, 0.0569, 0.25], ["Si", "8g", 0.2065, 0.6962, 0.25], ["O", "4a", 0, 0, 0], ["O", "4c", 0, 0.6697, 0.25], ["O", "8d", 0.25, 0.25, 0], ["O", "8g", 0.1763, 0.1134, 0.25]], "relaxed_in": "r²SCAN", "starting_structure": "a calculated one from the Alexandria database"}, "values": {"gap_slope_with_pressure_meV_per_GPa": null, "gap_slope_with_log_volume_eV": null, "least_direct_gap_slope_with_log_volume_eV": null, "hydrostatic_bulk_modulus_GPa": 126}, "measured": ["Measured on SiO2 (amorphous, silica glass): bulk modulus 37 GPa.", "Measured on SiO2 (amorphous, fused silica): bulk modulus 38 GPa.", "Measured on SiO2 (amorphous): bulk modulus 36 GPa (293 K, vitreous silica aged at 1000 C)."], "ground_state": {"method": "r²SCAN", "program": "dft", "energy_above_hull_meV_per_atom": 22, "band_gap_eV": 6.18, "magnetic_order": "none"}, "notes_on_the_results": {"notes": ["With 2% less and more volume (steps of 0.02 in ln V), and the shape and atoms relaxed, the pressure changes by +2.60 and −2.43 GPa, which is a bulk modulus of 126 GPa. Each 1% of volume changes a by 0.32%, b by 0.34% and c by 0.33%.", "The r²SCAN gap changes by +26 meV when squeezed and by −41 meV when stretched. Those make no single slope. The squeezed side alone gives a dE/d ln V of −1.31 eV and the stretched side −2.05, and neither counts as a result.", "The least direct gap changes by +26 meV when squeezed and by −41 meV when stretched. Those make no single slope. The squeezed side alone gives a dE/d ln V of −1.31 eV and the stretched side −2.05, and neither counts as a result.", "The remaining notes are on the crystal's structure and ground state.", "The crystal lies 22 meV per atom above another structure of this formula, a measured one (COD 9005017) in space group P3_221."]}, "run_times": {"this_property": ["r²SCAN relaxation in a fixed cell, 6 runs (18 atoms, 120 k-points): from 9 s (3 steps) to 15 s (2 steps) on 16 vCPUs (Intel Xeon), summing to 73 s.", "r²SCAN single point with band energies, 3 runs (18 atoms, bands at 31 k-points): from 13 s (45 k-points) to 13 s (32 k-points) on 4 vCPUs (Intel Xeon), summing to 39 s.", "Together these used 22 vCPU-minutes."]}}